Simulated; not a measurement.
{"series": "Capture at the (0/-1) level of Be on a cation's site, in several hosts", "what_changes": "the host", "about": "These values are gathered from the members' own records, and the series may have further members that aren't given here. A pair of members is compared in the methods that have both. The methods disagree on it if two put it in opposite orders, each by more than any stated margin, and it's otherwise too close to tell if one is within that margin. Signs are counted likewise. A percentage is null where the mean size is within the margin. Agreement between methods doesn't show that they're right.", "quantities": [{"quantity": "the level above the valence band, in eV", "methods_and_checks": ["DFT, in supercells of 120 to 224 sites, with the screened hybrid HSE06, r²SCAN with 1/ε∞ of exact exchange (DD-r²SCAN), the middle-range hybrid HISS and plain r²SCAN. Each has its own band edges and its own curves, along the line between the two charges' minima. A small v is a vacancy. HSE06's levels passed their lab check, missing 55 measured ones, mostly in Si, Ge and GaN, by 0.13 eV on average (10% of the gap), while HISS's and r²SCAN's failed it. HSE06's differences within a host missed by 0.14 eV, nearly their own mean size, its only three in oxides were about 0.4 eV too shallow, and no gate oxide or silicon nitride was checked."], "members": [{"member": "Be_In in bixbyite In₂O₃", "note": "It lies on site 2 of In's 2 kinds (6 O at a mean 2.19 Å in the crystal). Its own record has further notes. The search for starts, in HSE06 or r²SCAN, met a state well under its own lowest Be_In(0), at this charge or another, in which the host had rearranged further or another defect had formed. That state wasn't taken as a start.", "HSE06": 1.14, "DD-r²SCAN": 1.72, "HISS": 1.66, "r²SCAN": 0.52}, {"member": "Be_Ga in wurtzite GaN", "note": "Its own record has further notes. It's outside the gap in r²SCAN.", "HSE06": 0.42, "DD-r²SCAN": 0.73, "HISS": 0.9, "r²SCAN": -0.06}, {"member": "Be_Ga in β-Ga₂O₃", "note": "It lies on site 1 of Ga's 2 kinds (4 O at a mean 1.84 Å in the crystal). Its own record has further notes.", "HSE06": 1.2, "DD-r²SCAN": 2.04, "HISS": 1.88, "r²SCAN": 0.4}, {"member": "Be_B in bulk hexagonal BN", "HSE06": 0.68, "DD-r²SCAN": 1.25, "HISS": 1.03, "r²SCAN": 0.45}, {"member": "Be_Al in wurtzite AlN", "HSE06": 1.01, "DD-r²SCAN": 1.58, "HISS": 1.52, "r²SCAN": 0.52}, {"member": "Be_Si in α-quartz SiO₂", "note": "Its own record has further notes.", "HSE06": 2.23, "HISS": 3.01}, {"member": "Be_Al in α-Al₂O₃", "HSE06": 1.18, "DD-r²SCAN": 2.26, "HISS": 1.71, "r²SCAN": 0.55}], "agreement": {"margin": 0.03, "all methods": {"on_each_member's_sign": {"agree": 6, "disagree": 1}, "on_each_pair's_order": {"agree": 14, "disagree": 4, "too_close_to_tell": 3}}, "HISS against HSE06": {"on_each_member's_sign": {"agree": 7, "disagree": 0}, "on_each_pair's_order": {"agree": 20, "disagree": 0, "too_close_to_tell": 1}, "mean_difference": 0.55, "mean_absolute_difference_as_percent_of_the_mean_size": 49.0, "mean_absolute_difference_in_changes_between_members_as_percent_of_their_mean_size": 25.8}, "DD-r²SCAN against HSE06": {"on_each_member's_sign": {"agree": 6, "disagree": 0}, "on_each_pair's_order": {"agree": 14, "disagree": 0, "too_close_to_tell": 1}, "mean_difference": 0.658, "mean_absolute_difference_as_percent_of_the_mean_size": 70.2, "mean_absolute_difference_in_changes_between_members_as_percent_of_their_mean_size": 84.4}, "r²SCAN against HSE06": {"on_each_member's_sign": {"agree": 5, "disagree": 1}, "on_each_pair's_order": {"agree": 8, "disagree": 3, "too_close_to_tell": 4}, "mean_difference": -0.542, "mean_absolute_difference_as_percent_of_the_mean_size": 57.7, "mean_absolute_difference_in_changes_between_members_as_percent_of_their_mean_size": 62.0}}}, {"quantity": "the mean of the two charges' relaxation energies, in eV", "methods_and_checks": ["DFT, in supercells of 120 to 224 sites, with the screened hybrid HSE06, r²SCAN with 1/ε∞ of exact exchange (DD-r²SCAN), the middle-range hybrid HISS and plain r²SCAN. Each has its own band edges and its own curves, along the line between the two charges' minima. A small v is a vacancy. These missed their lab check: 20 in HSE06, mostly in GaN, were too large by 0.17 eV on average (53% of their mean), as an offset and not a factor, though changes within a host were good to 28%."], "members": [{"member": "Be_In in bixbyite In₂O₃", "note": "It lies on site 2 of In's 2 kinds (6 O at a mean 2.19 Å in the crystal). Its own record has further notes. r²SCAN's rests on an extended curve.", "HSE06": 1.03, "DD-r²SCAN": 1.16, "HISS": 1.26, "r²SCAN": 0.69}, {"member": "Be_Ga in wurtzite GaN", "note": "Its own record has further notes. HSE06's, DD-r²SCAN's, HISS's and r²SCAN's rest on an extended curve.", "HSE06": 1.04, "DD-r²SCAN": 1.15, "HISS": 1.26}, {"member": "Be_Ga in β-Ga₂O₃", "note": "It lies on site 1 of Ga's 2 kinds (4 O at a mean 1.84 Å in the crystal). Its own record has further notes. r²SCAN's rests on an extended curve.", "HSE06": 1.37, "DD-r²SCAN": 1.65, "HISS": 1.76, "r²SCAN": 0.94}, {"member": "Be_B in bulk hexagonal BN", "note": "HSE06's rests on an extended curve.", "HSE06": 0.33, "DD-r²SCAN": 0.47, "HISS": 0.52, "r²SCAN": 0.16}, {"member": "Be_Al in wurtzite AlN", "note": "HSE06's, DD-r²SCAN's and r²SCAN's rest on an extended curve.", "HSE06": 1.16, "DD-r²SCAN": 1.32, "HISS": 1.39, "r²SCAN": 1.0}, {"member": "Be_Si in α-quartz SiO₂", "note": "Its own record has further notes.", "HSE06": 3.46, "HISS": 4.22}, {"member": "Be_Al in α-Al₂O₃", "note": "HSE06's and r²SCAN's rest on an extended curve.", "HSE06": 1.37, "DD-r²SCAN": 1.63, "HISS": 1.63, "r²SCAN": 0.98}]}, {"quantity": "the classical barrier to capturing an electron, in eV, where the level is in the gap and the curves give one under 2.5", "methods_and_checks": ["DFT, in supercells of 120 to 224 sites, with the screened hybrid HSE06, r²SCAN with 1/ε∞ of exact exchange (DD-r²SCAN), the middle-range hybrid HISS and plain r²SCAN. Each has its own band edges and its own curves, along the line between the two charges' minima. A small v is a vacancy. These missed their lab check: half of 16 in HSE06 were 0.12 to 2.3 eV where the measured activation energy is under 0.09, so a high one doesn't show that the real capture is slow."], "members": [{"member": "Be_In in bixbyite In₂O₃", "note": "It lies on site 2 of In's 2 kinds (6 O at a mean 2.19 Å in the crystal). Its own record has further notes.", "HSE06": 0.02, "DD-r²SCAN": 0.07, "HISS": 0.06, "r²SCAN": 0.01}, {"member": "Be_Ga in wurtzite GaN", "note": "Its own record has further notes."}, {"member": "Be_Ga in β-Ga₂O₃", "note": "It lies on site 1 of Ga's 2 kinds (4 O at a mean 1.84 Å in the crystal). Its own record has further notes."}, {"member": "Be_B in bulk hexagonal BN", "note": "HSE06's is over 2.5."}, {"member": "Be_Al in wurtzite AlN", "note": "HSE06's is over 2.5."}, {"member": "Be_Si in α-quartz SiO₂", "note": "Its own record has further notes. HSE06's and HISS's rest on an extended curve.", "HSE06": 0.03, "HISS": 0.03}, {"member": "Be_Al in α-Al₂O₃", "note": "HSE06's is over 2.5."}]}, {"quantity": "the classical barrier to capturing a hole, in eV, where the level is in the gap and the curves give one under 2.5", "methods_and_checks": ["DFT, in supercells of 120 to 224 sites, with the screened hybrid HSE06, r²SCAN with 1/ε∞ of exact exchange (DD-r²SCAN), the middle-range hybrid HISS and plain r²SCAN. Each has its own band edges and its own curves, along the line between the two charges' minima. A small v is a vacancy. These missed their lab check: half of 16 in HSE06 were 0.12 to 2.3 eV where the measured activation energy is under 0.09, so a high one doesn't show that the real capture is slow."], "members": [{"member": "Be_In in bixbyite In₂O₃", "note": "It lies on site 2 of In's 2 kinds (6 O at a mean 2.19 Å in the crystal). Its own record has further notes. HSE06's, DD-r²SCAN's, HISS's and r²SCAN's rest on an extended curve.", "HSE06": 0.01, "HISS": 0.05, "r²SCAN": 0.0}, {"member": "Be_Ga in wurtzite GaN", "note": "Its own record has further notes. HSE06's, DD-r²SCAN's and HISS's rest on an extended curve.", "HSE06": 0.09, "DD-r²SCAN": 0.04, "HISS": 0.04}, {"member": "Be_Ga in β-Ga₂O₃", "note": "It lies on site 1 of Ga's 2 kinds (4 O at a mean 1.84 Å in the crystal). Its own record has further notes. HSE06's, DD-r²SCAN's, HISS's and r²SCAN's rest on an extended curve.", "HSE06": 0.0, "DD-r²SCAN": 0.03, "HISS": 0.01, "r²SCAN": 0.04}, {"member": "Be_B in bulk hexagonal BN", "note": "HSE06's, DD-r²SCAN's, HISS's and r²SCAN's rest on an extended curve."}, {"member": "Be_Al in wurtzite AlN", "note": "HSE06's, DD-r²SCAN's, HISS's and r²SCAN's rest on an extended curve.", "HSE06": 0.0, "DD-r²SCAN": 0.03, "HISS": 0.0, "r²SCAN": 0.04}, {"member": "Be_Si in α-quartz SiO₂", "note": "Its own record has further notes.", "HSE06": 0.02, "HISS": 0.01}, {"member": "Be_Al in α-Al₂O₃", "note": "HSE06's, DD-r²SCAN's, HISS's and r²SCAN's rest on an extended curve.", "HSE06": 0.0, "HISS": 0.01, "r²SCAN": 0.02}]}]}